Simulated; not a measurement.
{"formula": "Pd2IrSe2", "space_group": "Ibam", "property": "Bader charges", "method": {"name": "r²SCAN, with Bader's analysis of the density", "program": "our DFT code", "known_error": "In our tests on over 100 crystals, our DFT code's and VASP's mean charges of an element differed by 0.01 e in the median, and by about 0.3 e at most, in perchlorates, where our DFT code's match a calculation with all the electrons."}, "notes": ["A Bader charge is not an oxidation state: in a salt it's usually smaller, and in an alloy it also counts how the atoms share the space.", "Our own script averages the atoms' charges, and gives any maximum of the density on a bond between two like atoms of a non-metal or metalloid to those atoms.", "Electrons between the atoms, as in an electride, count as an atom's unless the density has a maximum there.", "The values leave out spin–orbit coupling."], "values": {"mean_charges_e": {"Pd": 0.1, "Ir": -0.03, "Se": -0.08}, "mean_basin_volumes_Å3": {"Pd": 16.7, "Ir": 16.6, "Se": 18.1}}, "structure": {"cell": {"a": 6.094, "b": 10.446, "c": 5.418}, "sites": [["Pd", "8j", 0.1231, 0.3864, 0], ["Ir", "4a", 0, 0, 0.25], ["Se", "8j", 0.2241, 0.1466, 0]], "relaxed_in": "r²SCAN", "starting_structure": "a calculated one from the Alexandria database"}, "ground_state": {"method": "r²SCAN", "program": "our DFT code", "energy_above_hull_meV_per_atom": 126, "magnetic_order": "none"}, "run_times": {"this_property": ["Our DFT code, r²SCAN single point with Bader charges (10 atoms, 576 k-points): 27 s on 4 vCPUs (AMD EPYC)."]}}